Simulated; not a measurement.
{"material": "amorphous Si₅₀N₃₈H₁₂ at 2.346 g/cm³", "family": "covalent amorphous films", "design": {"base": "Si", "second": "H", "second_percent": 12, "third": "N", "third_percent": 38, "fourth": null, "fourth_percent": 0, "packing": 87}, "nominal_atomic_percent": {"H": 12.0, "N": 38.0, "Si": 50.0}, "method": "One cell of this glass, which learned potentials quenched from the melt and DFT then relaxed. One cell's values scatter about the glass's. Springs hindered gas molecules from forming while it was hot, and where there is Si they also hinder any O from bonding to C or H. The density is an input. So fast a quench leaves far more dangling bonds than a real film has, and the composition may really crystallise or unmix. VASP then calculated the cells in r²SCAN+rVV10 at one k-point, without spin. A cell counts as relaxed if no force is over 0.15 eV/Å. A learned potential proposes how the ions follow a strain or a field, and directions in which it slides are pinned. That can leave one cell's modulus a fifth too high. The moduli are Voigt's averages, an upper bound. Neighbours are counted within 0.4 Å of the sum of their covalent radii but not across four-membered rings, and their means are over the atoms other than hydrogen. The mean bond length averages each kind of bond's median, and leaves out bonds to hydrogen. The formation energy is from the elements' crystals and molecules, whose runs had their own cutoff and k-meshes, with no correction. The electrons' responses are plain r²SCAN's. The spectrum is of independent electrons on a finer mesh, with the empty bands raised by HSE06's shift. The index is at 633 nm, from ε∞ in a finite field, with that spectrum's dispersion. A defect's absorption can pull a cell's index below √ε∞.", "check_against_measurements": {"summary": "Against measurements on deposited films, at their measured densities, this method's mean error, and its root-mean-square error in a change, were: Young's modulus 15% high and 31% (9 cases, and 4 with no value); index 31% high and 76% (10 cases, and 7 with no value); dielectric constant κ 4% low and 23% (13 cases, and 1 with no value). Over amorphous materials of all sorts, they were 1% high and 2% for 50 bond lengths, and 1% high and 13% for 53 coordination numbers. The index did no better than predicting no change. No formation energy or thermal conductivity was compared.", "properties": {"Young's modulus": {"bar": "missed, with an error in a change of 31%, against a bar of 22% and 143% for predicting no change", "least_change_taken_as_resolved": "37%"}, "dielectric constant κ": {"bar": "missed, with an error in a change of 23%, against a bar of 15% and 40% for predicting no change", "least_change_taken_as_resolved": "27%"}, "mean bond length": {"bar": "missed, with an error in a change of 2.7% among films, against a bar of 2% and 22% for predicting no change", "least_change_taken_as_resolved": "4%"}, "mean coordination number": {"bar": "missed, with an error in a change of 13% (15% among films), against a bar of 10% and 69% for predicting no change", "least_change_taken_as_resolved": "17%"}}, "failed": {"refractive index": "an error in a change of 76%, against a bar of 3.5% and 18% for predicting no change"}}, "atoms_in_the_cell": {"H": 13, "N": 41, "Si": 54}, "density_g_per_cm3": 2.346, "youngs_modulus_gpa": 139.559, "mean_coordination": 3.516, "mean_bond_length_angstrom": 1.898, "formation_energy_ev_per_atom": -0.605, "pressure_gpa": -1.054, "static_dielectric_constant": 8.466, "refractive_index": 2.56, "bulk_modulus_gpa": 94.094, "shear_modulus_gpa": 55.699, "electronic_dielectric_constant": 5.448, "hse06_gap_between_levels_at_gamma_ev": 1.501, "failures": [], "structure_from_the_learned_potential": {"cubic_cell_side_angstrom": 11.42, "positions_angstrom": {"H": [[0.551, 2.364, 6.445], [5.105, 8.99, 6.861], [8.507, 8.479, 6.306], [3.661, 4.737, 4.869], [2.25, 7.254, 1.324], [3.579, 3.716, 10.729], [6.552, 1.746, 10.582], [7.707, 1.811, 8.068], [11.378, 4.667, 7.497], [0.282, 7.67, 6.491], [2.041, 9.499, 9.536], [1.109, 0.786, 7.592], [8.301, 3.937, 8.485]], "N": [[3.931, 8.243, 4.712], [4.207, 6.541, 7.04], [5.914, 4.241, 3.703], [3.319, 4.07, 8.254], [2.445, 1.586, 9.486], [1.681, 6.477, 8.314], [5.489, 4.032, 6.568], [3.536, 0.262, 6.894], [8.594, 8.494, 8.83], [9.073, 1.831, 0.185], [5.411, 5.067, 0.807], [2.928, 9.57, 2.402], [10.017, 4.247, 11.186], [4.043, 2.213, 4.648], [1.004, 4.114, 9.807], [10.539, 6.314, 9.357], [2.039, 10.419, 4.937], [2.531, 8.879, 7.154], [7.885, 6.055, 10.105], [11.243, 0.341, 10.036], [6.813, 10.815, 8.433], [1.029, 11.192, 7.577], [5.85, 4.123, 9.433], [7.358, 3.352, 1.225], [4.594, 2.684, 1.817], [0.993, 5.056, 1.087], [0.02, 8.922, 8.723], [9.666, 10.939, 7.895], [2.088, 11.045, 0.122], [4.614, 10.926, 4.34], [5.087, 1.775, 8.421], [8.7, 10.713, 10.461], [4.225, 10.795, 9.554], [1.04, 0.222, 2.58], [3.761, 8.728, 11.279], [0.915, 2.259, 0.442], [6.189, 1.056, 6.096], [6.914, 6.174, 7.82], [5.851, 8.318, 9.39], [4.699, 7.412, 2.154], [4.024, 6.127, 9.899]], "Si": [[7.305, 4.909, 8.951], [3.296, 5.871, 8.337], [5.783, 6.765, 0.943], [0.399, 5.371, 8.711], [9.524, 5.821, 10.698], [9.73, 0.572, 10.772], [9.86, 7.815, 0.474], [5.834, 3.816, 1.989], [11.221, 10.64, 8.594], [1.131, 7.989, 7.662], [1.33, 0.972, 10.753], [9.038, 0.696, 3.257], [9.556, 11.391, 6.192], [4.811, 4.776, 10.66], [0.373, 3.955, 0.019], [10.135, 10.034, 4.173], [3.361, 9.768, 4.049], [4.559, 0.776, 5.522], [4.774, 7.553, 10.509], [7.57, 0.448, 5.17], [6.243, 10.701, 3.739], [7.319, 10.127, 0.094], [3.964, 8.146, 6.462], [8.945, 8.116, 4.933], [5.81, 10.066, 9.66], [2.285, 10.516, 6.633], [7.25, 8.684, 3.502], [11.138, 1.597, 5.456], [7.181, 0.137, 1.876], [9.071, 3.501, 1.033], [2.999, 10.012, 10.481], [0.072, 6.114, 1.962], [8.832, 5.751, 4.821], [6.518, 1.0, 7.781], [11.314, 8.55, 2.16], [10.186, 8.013, 9.495], [4.959, 3.447, 8.09], [3.509, 2.241, 2.935], [5.76, 5.793, 6.596], [5.243, 7.547, 3.763], [9.827, 4.774, 2.979], [4.779, 3.764, 4.954], [1.139, 1.918, 2.191], [0.686, 11.245, 4.249], [6.56, 5.759, 4.383], [3.361, 8.194, 1.466], [7.289, 1.819, 0.44], [7.689, 8.082, 1.29], [1.553, 10.317, 1.642], [10.644, 2.587, 3.426], [3.765, 0.723, 8.579], [8.404, 10.23, 8.795], [7.287, 7.384, 9.006], [2.445, 3.303, 9.48]]}}, "structure_relaxed_by_dft": {"cubic_cell_side_angstrom": 11.42, "positions_angstrom": {"H": [[0.626, 2.329, 6.437], [5.106, 8.998, 6.873], [8.451, 8.439, 6.273], [3.648, 4.739, 4.847], [2.288, 7.182, 1.327], [3.564, 3.689, 10.754], [6.604, 1.754, 10.563], [7.698, 1.842, 8.091], [11.325, 4.636, 7.466], [0.248, 7.683, 6.459], [2.021, 9.478, 9.546], [1.074, 0.78, 7.524], [8.293, 3.915, 8.527]], "N": [[3.96, 8.239, 4.7], [4.212, 6.539, 7.034], [5.923, 4.225, 3.713], [3.313, 4.07, 8.242], [2.441, 1.577, 9.474], [1.655, 6.456, 8.265], [5.473, 4.021, 6.572], [3.532, 0.251, 6.894], [8.591, 8.513, 8.867], [9.092, 1.85, 0.237], [5.374, 5.047, 0.817], [2.932, 9.544, 2.393], [10.008, 4.243, 11.156], [4.03, 2.207, 4.638], [0.983, 4.102, 9.771], [10.552, 6.317, 9.358], [2.046, 10.413, 4.924], [2.529, 8.867, 7.138], [7.88, 6.058, 10.12], [11.252, 0.325, 10.051], [6.813, 10.828, 8.442], [1.024, 11.184, 7.568], [5.82, 4.137, 9.437], [7.364, 3.393, 1.222], [4.647, 2.61, 1.837], [1.022, 5.032, 1.043], [0.018, 8.92, 8.713], [9.661, 10.979, 7.928], [2.125, 11.058, 0.122], [4.615, 10.941, 4.314], [5.08, 1.77, 8.436], [8.687, 10.736, 10.492], [4.22, 10.784, 9.556], [1.04, 0.196, 2.564], [3.765, 8.714, 11.285], [0.909, 2.246, 0.433], [6.152, 1.075, 6.107], [6.901, 6.168, 7.842], [5.841, 8.321, 9.393], [4.729, 7.413, 2.146], [3.987, 6.126, 9.889]], "Si": [[7.296, 4.902, 8.974], [3.275, 5.868, 8.315], [5.795, 6.743, 0.948], [0.369, 5.353, 8.669], [9.529, 5.834, 10.695], [9.733, 0.593, 10.789], [9.852, 7.814, 0.492], [5.832, 3.805, 1.999], [11.22, 10.646, 8.598], [1.113, 7.985, 7.628], [1.335, 0.958, 10.753], [9.091, 0.747, 3.299], [9.509, 0.058, 6.232], [4.765, 4.77, 10.664], [0.368, 3.938, 11.409], [10.078, 10.095, 4.331], [3.374, 9.758, 4.034], [4.535, 0.775, 5.521], [4.769, 7.535, 10.505], [7.559, 0.572, 5.171], [6.26, 10.747, 3.744], [7.297, 10.154, 0.117], [3.972, 8.144, 6.445], [8.962, 8.1, 4.906], [5.805, 10.071, 9.656], [2.28, 10.509, 6.622], [7.262, 8.744, 3.498], [11.161, 1.597, 5.467], [7.198, 0.184, 1.898], [9.076, 3.542, 1.042], [2.996, 9.994, 10.483], [0.108, 6.126, 1.884], [8.878, 5.692, 4.908], [6.52, 1.012, 7.784], [11.349, 8.52, 2.125], [10.193, 8.018, 9.517], [4.951, 3.439, 8.094], [3.515, 2.206, 2.932], [5.773, 5.784, 6.592], [5.298, 7.55, 3.756], [9.864, 4.787, 2.956], [4.768, 3.761, 4.951], [1.156, 1.907, 2.19], [0.657, 11.202, 4.236], [6.587, 5.749, 4.365], [3.371, 8.154, 1.478], [7.294, 1.851, 0.45], [7.682, 8.109, 1.284], [1.55, 10.284, 1.611], [10.688, 2.647, 3.456], [3.762, 0.715, 8.579], [8.407, 10.252, 8.816], [7.292, 7.39, 9.015], [2.411, 3.29, 9.429]]}}, "run_times": ["melt and quenches on learned NEPs in LAMMPS, and an anneal on PET-MAD-S 1.6, 6 runs (108 atoms): 5,498 to 7,495 s each on 4 vCPUs (AMD EPYC).", "r²SCAN+rVV10 relaxation in VASP, 6 runs (108 atoms): 571 to 937 s each on 16 vCPUs (AMD EPYC).", "r²SCAN response to a field in VASP, 4 runs (108 atoms): 773 to 3,025 s each on 16 vCPUs (AMD EPYC, Intel Xeon).", "r²SCAN response to a field in VASP (again, by damped steps, as the Born charges had missed their sum rule), 4 runs (108 atoms): 2,903 to 6,522 s each on 16 vCPUs (AMD EPYC).", "r²SCAN+rVV10 force constants in VASP, 4 runs (108 atoms): 660 to 819 s each on 16 vCPUs (AMD EPYC).", "r²SCAN+rVV10 elastic constants in VASP, 6 runs (108 atoms): 710 to 1,571 s each on 16 vCPUs (AMD EPYC, Intel Xeon).", "HSE06 levels in VASP, 4 runs (108 atoms): 100 to 161 s each on 16 vCPUs (AMD EPYC, Intel Xeon).", "r²SCAN optical spectrum in VASP, 4 runs (108 atoms): 405 to 542 s each on 16 vCPUs (AMD EPYC, Intel Xeon)."]}